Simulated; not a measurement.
{"formula": "Li5URh6", "space_group": "Cmmm", "property": "plasma frequency and Fermi velocity", "method": {"name": "r²SCAN", "program": "The DFT code and BoltzTraP2 26.3.1", "known_error": "In our tests on 28 metals, its plasma frequencies missed the measured ones by 13% in the median and were mostly too high, most of all in the magnets Fe and FeSn, at 1.7 and 2.6 times the measured."}, "notes": ["BoltzTraP2 interpolated the bands from 220 irreducible k-points. The sums over the Fermi surface are at 300 K, without spin–orbit coupling. The plasma frequency is Drude's, unscreened. All electrons are taken to have one mean free path λ, which isn't calculated. Correlations that make electrons heavier are left out.", "In reality an actinide's 5f bands are much changed by spin–orbit coupling and by correlation, which are left out, so these figures are only a rough guide wherever those bands reach the Fermi level.", "The remaining notes are on the crystal's structure and ground state.", "DFT can miss strong correlation in the 5f bands of uranium, so the real states at the Fermi level may be quite different."], "values": {"plasma_frequency_eV": 4.76, "rms_fermi_velocity_1e5_m_per_s": 4.96, "resistivity_times_mean_free_path_1e-16_ohm_m2": 11.1, "lowest_plasma_frequency_eV": 4.72, "highest_plasma_frequency_eV": 4.8, "resistivity_times_mean_free_path_along_best_axis_1e-16_ohm_m2": 11.0, "resistivity_times_mean_free_path_along_worst_axis_1e-16_ohm_m2": 11.4}, "structure": {"cell": {"a": 4.293, "b": 12.426, "c": 5.995}, "sites": [["Li", "2a", 0, 0, 0], ["Li", "4i", 0, 0.3308, 0], ["Li", "4j", 0, 0.3258, 0.5], ["U", "2d", 0, 0, 0.5], ["Rh", "4l", 0, 0.5, 0.2408], ["Rh", "8n", 0, 0.1631, 0.2505]], "relaxed_in": "r²SCAN", "starting_structure": "a calculated one from the Alexandria database"}, "ground_state": {"method": "r²SCAN", "program": "dft", "energy_above_hull_meV_per_atom": 14, "magnetic_order": "none"}, "notes_on_the_results": {"notes": ["The plasma frequency is 4.80 eV along c, 4.76 along b and 4.72 along a, with a root mean square of 4.76. On their own k-mesh, these sums have 0.47 states per eV and atom at the Fermi level.", "The resistivity times λ is 11.0 × 10⁻¹⁶ Ω m² along c, 11.0 along b and 11.4 along a, with a harmonic mean of 11.1."]}, "run_times": {"this_property": ["r²SCAN single point with band energies, 3 runs (12 atoms, 320 k-points): from 5 s (bands at 99 k-points) to 23 s (bands at 320 k-points) on 16 vCPUs, summing to 45 s.", "BoltzTraP2, band interpolation and Boltzmann transport, 2 runs (12 atoms, 7 bands): 5 s (99 irreducible k-points) and 6 s (220 irreducible k-points) on 4 vCPUs (AMD EPYC).", "Together these used 13 vCPU-minutes."]}}